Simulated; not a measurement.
{"formula": "Sc2O3", "space_group": "Ia-3", "property": "a dopant's or impurity's charge states, levels and formation energy", "of": {"defect": "interstitial W"}, "series": ["Guests between the atoms in Sc2O3 (Ia-3)", "W between the atoms in different crystals"], "results": {"r²SCAN": {"method": {"name": "r²SCAN supercell at one k-point, searched from several starting structures in PBEsol, with more supplied afterwards, corrected for its size, and set against HSE06's band edges, with the energies of the states that are stable or nearly so from a larger supercell of 160 atoms", "program": "VASP 6.6.1 for the supercells and the alignment of the band edges, and our DFT code for the host's permittivities, gap in HSE06 and competing phases, with our own scripts for the search, the relaxations and the size correction", "known_error": "As it's run here, against 10 measured levels of interstitials (all in Si or Ge), this method was 0.08 eV off on average, or 7% of the gap (18% at worst), where guessing mid-gap is 27% off. Any that it didn't find in the gap (2) count as at its edge. That passed our mark. As it's run here, against 33 measured levels of 4d and 5d metals on a site (21 in Si or Ge), this method was 0.18 eV off on average, or 14% of the gap (35% at worst), and mostly too high, where guessing mid-gap is 26% off. Any that it didn't find in the gap (5) count as at its edge. That passed our mark. The tests of the method as it's run here weren't blind: the calculation, and our rules for which values count, were refined after results on those cases had been seen, though nothing was fitted to them. Formation energies were checked only for 8 interstitial 3d metals in Si, and were 0.43 eV (16%) from measured ones on average, and mostly too low.", "formation_energies": "They are VASP's, all lowered by 0.22 eV, which is our DFT code's difference from it on single points at a charge of +2, each with its own elements. That is because VASP's PAW files here are lighter. At a charge of +6 the shifted energy still lies about 0.43 eV above our DFT code's."}, "values": {"host_band_gap_in_HSE06_eV": 5.69, "stable_charges": [6, 5, 4, 3, 2, 1, 0], "further_charges_may_be_stable": true, "transition_levels": [{"charges": "+6/+5", "above_valence_band_eV": 1.6, "below_conduction_band_eV": 4.09}, {"charges": "+5/+4", "above_valence_band_eV": 2.24, "below_conduction_band_eV": 3.46}, {"charges": "+4/+3", "above_valence_band_eV": 2.32, "below_conduction_band_eV": 3.38}, {"charges": "+3/+2", "above_valence_band_eV": 2.84, "below_conduction_band_eV": 2.85}, {"charges": "+2/+1", "above_valence_band_eV": 3.03, "below_conduction_band_eV": 2.66}, {"charges": "+1/0", "above_valence_band_eV": 4.18, "below_conduction_band_eV": 1.51}], "formation_energy_with_fermi_level_at_valence_band_top_eV": {"+6": -9.79, "+5": -8.18, "+4": -5.95, "+3": -3.63, "+2": -0.79, "+1": 2.24, "0": 6.42}, "formation_energy_with_fermi_level_in_mid_gap_eV": 4.9, "growth_for_these_energies": {"favours_the_defect": "most", "chemical_potentials_from_elements_at_0_K_eV": {"W": 0.0}, "in_equilibrium_with": ["elemental W"]}, "unpaired_electrons": {"+6": 0, "+5": 1, "+4": 2, "+3": 3, "+2": null, "+1": 1, "0": 0}}, "bader_charges": {"method": "Bader's partition of r²SCAN's density in our DFT code, on VASP's structures and spins, in units of e. They are usually much smaller than formal charges.", "by_the_cell's_charge": {"+6": {"guest": 3.11, "nearest_neighbours": [{"element": "O", "count": 6, "mean_charge": -1.27, "in_the_perfect_crystal": -1.4}]}, "+5": {"guest": 2.75, "nearest_neighbours": [{"element": "O", "count": 6, "mean_charge": -1.3, "in_the_perfect_crystal": -1.4}]}, "+4": {"guest": 2.33, "nearest_neighbours": [{"element": "O", "count": 6, "mean_charge": -1.34, "in_the_perfect_crystal": -1.4}]}, "+3": {"guest": 1.86, "nearest_neighbours": [{"element": "O", "count": 6, "mean_charge": -1.36, "in_the_perfect_crystal": -1.4}]}, "+2": {"guest": 1.52, "nearest_neighbours": [{"element": "O", "count": 6, "mean_charge": -1.37, "in_the_perfect_crystal": -1.4}]}, "+1": {"guest": 1.19, "nearest_neighbours": [{"element": "O", "count": 6, "mean_charge": -1.38, "in_the_perfect_crystal": -1.4}]}, "0": {"guest": 0.81, "nearest_neighbours": [{"element": "Sc", "count": 6, "mean_charge": 1.96, "in_the_perfect_crystal": 2.09}, {"element": "O", "count": 6, "mean_charge": -1.38, "in_the_perfect_crystal": -1.4}]}}}, "second_code": {"method": "Our DFT code repeated the stable states in r²SCAN as single points on VASP's structures and spins, with its own PAW files and its own energies of the elements. It then searched each for a lower electronic state, with the spin free and the atoms held. The structures, the band edges, any change in a larger supercell and any hydrogen-like estimate are taken from the first calculation, so those aren't checked.", "levels_above_valence_band": {"(+6/+5)": {"VASP_eV": 1.6, "dft_eV": 1.75, "difference_as_percent_of_the_gap": 2.5}, "(+5/+4)": {"VASP_eV": 2.24, "dft_eV": 2.39, "difference_as_percent_of_the_gap": 2.7}, "(+4/+3)": {"VASP_eV": 2.32, "dft_eV": 2.38, "difference_as_percent_of_the_gap": 1.1}, "(+3/+2)": {"VASP_eV": 2.84, "dft_eV": 2.91, "difference_as_percent_of_the_gap": 1.2}, "(+2/+1)": {"VASP_eV": 3.03, "dft_eV": 3.08, "difference_as_percent_of_the_gap": 0.9}, "(+1/0)": {"VASP_eV": 4.18, "dft_eV": 4.2, "difference_as_percent_of_the_gap": 0.3}}, "formation_energy_from_the_elements_in_mid_gap": {"VASP_eV": 5.12, "dft_eV": 4.91, "difference_as_percent": -4.3}, "search_by_charge": {"+6": "It found no state more than 0.05 eV lower.", "+5": "It found no state more than 0.05 eV lower.", "+4": "It found no state more than 0.05 eV lower.", "+3": "It found no state more than 0.05 eV lower.", "+2": "It found no state more than 0.05 eV lower.", "+1": "It found no state more than 0.05 eV lower.", "0": "It found no state more than 0.05 eV lower."}}, "g0w0": {"method": "Our DFT code ran G₀W₀ from r²SCAN, without spin–orbit coupling, on the host's own cell, with a k-mesh of 2×2×2, and on the defect's closed shells, with the supercell's 80 sites and one k-point. A closed shell's quasiparticle gives the level with the atoms held, and our own code corrects that for the cell's size, taking its charge as a point. VASP's energy of the relaxation that follows is added where an electron leaves, and subtracted where one arrives. A level that takes several electrons at once is the mean of its steps. These levels weren't converged in the cell's size or checked against measurements, and a d or f level can depend strongly on the functional from which G₀W₀ starts.", "host's_gap_eV": 6.34, "levels": {"(+6/+5)": {"r²SCAN's_level_as_percent_of_HSE06's_gap": 28, "G₀W₀'s_level_above_its_valence_band_eV": 1.78, "as_percent_of_its_gap": 28, "steps": [{"from_charge": 6, "to_charge": 5, "G₀W₀'s_level_with_the_atoms_held_eV": 2.85, "r²SCAN's_relaxation_energy_eV": 0.98, "change_in_a_larger_supercell_eV": -0.1}]}, "(+1/0)": {"r²SCAN's_level_as_percent_of_HSE06's_gap": 73, "G₀W₀'s_level_above_its_valence_band_eV": 4.42, "as_percent_of_its_gap": 70, "steps": [{"from_charge": 0, "to_charge": 1, "G₀W₀'s_level_with_the_atoms_held_eV": 3.69, "r²SCAN's_relaxation_energy_eV": 0.74, "change_in_a_larger_supercell_eV": -0.01}]}}}}, "HSE06": {"method": {"name": "HSE06 supercell at one k-point, with the atoms relaxed from where r²SCAN left them after a search in PBEsol, and from the structures that were supplied afterwards, and corrected for its size, with r²SCAN's changes of energy in a larger supercell of 160 atoms", "program": "Our DFT code, after the semilocal runs in VASP 6.6.1, with our own scripts for the search, the relaxations and the size correction", "known_error": "As it's run here, against 9 measured levels of interstitials (all in Si or Ge), this method was 0.13 eV off on average, or 12% of the gap (28% at worst), where guessing mid-gap is 26% off. Any that it didn't find in the gap (2) count as at its edge. That missed our pass mark, since it lacked over a fifth of the levels. It gave no value for 1 more. As it's run here, against 33 measured levels of 4d and 5d metals on a site (21 in Si or Ge), this method was 0.12 eV off on average, or 10% of the gap (32% at worst), and mostly too high, where guessing mid-gap is 26% off. Any that it didn't find in the gap (6) count as at its edge. That passed our mark. The tests of the method as it's run here weren't blind: the calculation, and our rules for which values count, were refined after results on those cases had been seen, though nothing was fitted to them."}, "values": {"host_band_gap_eV": 5.71, "stable_charges": [6, 5, 4, 3, 2, 1, 0], "further_charges_may_be_stable": true, "transition_levels": [{"charges": "+6/+5", "above_valence_band_eV": 1.76, "below_conduction_band_eV": 3.95}, {"charges": "+5/+4", "above_valence_band_eV": 2.31, "below_conduction_band_eV": 3.41}, {"charges": "+4/+3", "above_valence_band_eV": 2.35, "below_conduction_band_eV": 3.36}, {"charges": "+3/+2", "above_valence_band_eV": 3.07, "below_conduction_band_eV": 2.65}, {"charges": "+2/+1", "above_valence_band_eV": 3.28, "below_conduction_band_eV": 2.43}, {"charges": "+1/0", "above_valence_band_eV": 4.39, "below_conduction_band_eV": 1.32}], "capture_of_a_carrier": {"charge_before": 2, "captures": "hole", "zero_phonon_line_eV": 3.07, "relaxation_energy_eV": 0.84, "mean_phonon_energy_meV": 73, "huang_rhys_factor": 11.6, "classical_barrier_to_nonradiative_capture_eV": 1.47, "emission_peak_if_radiative_eV": 2.23, "emission_width_at_300_K_eV": 0.62}}}, "DD-RSH-CAM": {"method": {"name": "DD-RSH-CAM supercell at one k-point, with the atoms relaxed from where r²SCAN left them after a search in PBEsol, and from the structures that were supplied afterwards, and corrected for its size, with r²SCAN's changes of energy in a larger supercell of 160 atoms", "program": "Our DFT code, after the semilocal runs in VASP 6.6.1, with our own scripts for the search, the relaxations and the size correction", "known_error": "As it's run here, against 9 measured levels of interstitials (all in Si or Ge), this method was 0.23 eV off on average, or 20% of the gap (54% at worst), and mostly too high, where guessing mid-gap is 26% off. Any that it didn't find in the gap (2) count as at its edge. That missed our pass mark, since it lacked over a fifth of the levels. It gave no value for 1 more. As it's run here, against 31 measured levels of 4d and 5d metals on a site (21 in Si or Ge), this method was 0.17 eV off on average, or 13% of the gap (32% at worst), and mostly too high, where guessing mid-gap is 25% off. Any that it didn't find in the gap (6) count as at its edge. That passed our mark. It gave no value for 2 more. The tests of the method as it's run here weren't blind: the calculation, and our rules for which values count, were refined after results on those cases had been seen, though nothing was fitted to them."}, "values": {"host_band_gap_eV": 7.28, "stable_charges": [6, 5, 3, 2, 1, 0], "further_charges_may_be_stable": true, "transition_levels": [{"charges": "+6/+5", "above_valence_band_eV": 2.42, "below_conduction_band_eV": 4.85}, {"charges": "+5/+3", "above_valence_band_eV": 3.0, "below_conduction_band_eV": 4.28}, {"charges": "+3/+2", "above_valence_band_eV": 4.03, "below_conduction_band_eV": 3.25}, {"charges": "+2/+1", "above_valence_band_eV": 4.23, "below_conduction_band_eV": 3.04}, {"charges": "+1/0", "above_valence_band_eV": 5.36, "below_conduction_band_eV": 1.92}], "capture_of_a_carrier": {"charge_before": 2, "captures": "hole", "zero_phonon_line_eV": 4.03, "relaxation_energy_eV": 0.93, "mean_phonon_energy_meV": 75, "huang_rhys_factor": 12.5, "classical_barrier_to_nonradiative_capture_eV": 2.58, "emission_peak_if_radiative_eV": 3.1, "emission_width_at_300_K_eV": 0.66}}}}, "formation_energy_from_the_elements_in_mid_gap": {"about": "The guest comes from its element at 0 K, and any atom that it replaces returns to its own, so no compound limits their chemical potentials. The Fermi level is in the middle of HSE06's gap, and each method has its own lowest charge there. The elements have r²SCAN's structures and magnetic orders in each method, but for weak moments and moves worth under 0.05 eV, and any change that r²SCAN found in a larger supercell is added in each. Unless it's noted otherwise, the r²SCAN and rev-vdW-DF2 values are VASP's, shifted by our DFT code's difference from it on single points in r²SCAN. The HSE06 value comes from the same code and supercells as its levels, with no dispersion forces. The rev-vdW-DF2 value comes from single points in VASP on r²SCAN's structures and spins, at each charge within 0.5 eV of the lowest in r²SCAN. HSE06's and rev-vdW-DF2's formation energies haven't been checked against measurements. The charge in mid-gap is +2 in r²SCAN, +3 in HSE06, +1 in rev-vdW-DF2. HSE06's value rests on elemental W, and a hybrid is poorly suited to a metal with partly filled d bands. The shift of VASP's values is 0.22 eV downwards.", "r²SCAN": {"program": "VASP, shifted towards our DFT code", "charge": 2, "energy_eV": 4.91}, "HSE06": {"program": "our DFT code", "charge": 3, "energy_eV": 4.67, "by_charge_with_fermi_level_at_valence_band_top_eV": {"+6": -10.31, "+5": -8.55, "+4": -6.25, "+3": -3.9, "+2": -0.83, "+1": 2.45, "0": 6.84}}, "rev-vdW-DF2": {"program": "VASP, shifted towards our DFT code", "charge": 1, "energy_eV": 4.92}, "agreement": {"on_the_sign": "they agree", "spread_eV": 0.25, "spread_as_percent_of_the_mean_size": 5}}, "explaining_quantities": {"about": "These are for the first supercell, and the charges that came out stable, except those whose energy is only an estimate. Each functional relaxes from the last one's structure, and stops once it's predicted to gain under 8 meV more (16 in r²SCAN, after its first step), so distances may be a few hundredths of an Å off its own minimum, or still the last one's. One k-point can split bonds that should be equal, by as much as 6% for a soft centre in a narrow gap, and so a splitting of that size doesn't show a real distortion. A guest's move off its site may be false too. Orbitals are Kohn–Sham ones at the supercell's one k-point, which misses the band edges, and count from that functional's own valence-band top with no correction for the cell's charge, so they aren't transition levels. The nearest atoms needn't all be bonded.", "host_band_edges_on_r²SCAN's_structure_with_the_mean_potentials_aligned": {"r²SCAN": {"valence_band_top_eV": 0.0, "conduction_band_bottom_eV": 4.45}, "HSE06": {"valence_band_top_eV": -0.68, "conduction_band_bottom_eV": 5.02}}, "host_static_permittivity_in_r²SCAN_principal_values": [15.6, 15.6, 15.6], "r²SCAN": {"moments_and_shares": "within VASP's atomic spheres", "by_charge": {"+6": {"no_atom_moved_in_this_functional": true, "nearest_atoms_Å": {"O": [1.84, 1.91, 1.91, 1.97, 1.99, 2.0]}, "largest_move_of_a_host_atom_Å": 2.54, "the_cell's_moment_μB": 0, "highest_filled_orbital": {"eV": -0.18, "percent_on_the_guest": 0}, "lowest_empty_orbital": {"eV": 2.51, "percent_on_the_guest": 65}}, "+5": {"nearest_atoms_Å": {"O": [1.87, 1.87, 1.87, 2.14, 2.14, 2.14]}, "largest_move_of_a_host_atom_Å": 2.22, "the_cell's_moment_μB": 1, "moment_on_the_guest_μB": 0.63, "highest_filled_orbital": {"eV": 1.45, "percent_on_the_guest": 55}, "lowest_empty_orbital": {"eV": 2.74, "percent_on_the_guest": 55}}, "+4": {"nearest_atoms_Å": {"O": [1.99, 2.0, 2.02, 2.06, 2.08, 2.11]}, "largest_move_of_a_host_atom_Å": 0.59, "the_cell's_moment_μB": 2, "moment_on_the_guest_μB": 1.39, "highest_filled_orbital": {"eV": 1.77, "percent_on_the_guest": 61}, "lowest_empty_orbital": {"eV": 2.47, "percent_on_the_guest": 64}}, "+3": {"nearest_atoms_Å": {"O": [2.08, 2.08, 2.08, 2.08, 2.08, 2.09]}, "largest_move_of_a_host_atom_Å": 0.25, "the_cell's_moment_μB": 3, "moment_on_the_guest_μB": 2.07, "highest_filled_orbital": {"eV": 1.73, "percent_on_the_guest": 72}, "lowest_empty_orbital": {"eV": 2.94, "percent_on_the_guest": 52}}, "+2": {"is_settled": false, "nearest_atoms_Å": {"O": [2.11, 2.11, 2.13, 2.13, 2.13, 2.13], "Sc": [2.64]}, "largest_move_of_a_host_atom_Å": 0.23, "the_cell's_moment_μB": 2, "moment_on_the_guest_μB": 1.42, "highest_filled_orbital": {"eV": 2.35, "percent_on_the_guest": 56}, "lowest_empty_orbital": {"eV": 2.88, "percent_on_the_guest": 53}}, "+1": {"nearest_atoms_Å": {"O": [2.16, 2.16, 2.16, 2.16, 2.16, 2.16], "Sc": [2.64, 2.64, 2.64, 2.65, 2.65, 2.65]}, "largest_move_of_a_host_atom_Å": 0.17, "the_cell's_moment_μB": 1, "moment_on_the_guest_μB": 0.72, "highest_filled_orbital": {"eV": 2.33, "percent_on_the_guest": 56}, "lowest_empty_orbital": {"eV": 3.88, "percent_on_the_guest": 58}}, "0": {"nearest_atoms_Å": {"O": [2.19, 2.19, 2.19, 2.19, 2.19, 2.19], "Sc": [2.6, 2.61, 2.61, 2.61, 2.61, 2.61]}, "largest_move_of_a_host_atom_Å": 0.13, "the_cell's_moment_μB": 0, "highest_filled_orbital": {"eV": 3.19, "percent_on_the_guest": 63}, "lowest_empty_orbital": {"eV": 4.7, "percent_on_the_guest": 0}}}}, "HSE06": {"moments_and_shares": "Hirshfeld's and Voronoi's, in our DFT code", "by_charge": {"+6": {"nearest_atoms_Å": {"O": [1.83, 1.9, 1.9, 1.95, 1.98, 1.98]}, "largest_move_of_a_host_atom_Å": 2.54, "the_cell's_moment_μB": 0, "highest_filled_orbital": {"eV": -0.18, "percent_on_the_guest": 0}, "lowest_empty_orbital": {"eV": 3.83, "percent_on_the_guest": 49}}, "+5": {"nearest_atoms_Å": {"O": [1.86, 1.86, 1.86, 2.13, 2.13, 2.13]}, "largest_move_of_a_host_atom_Å": 2.22, "the_cell's_moment_μB": 1, "moment_on_the_guest_μB": 0.6, "highest_filled_orbital": {"eV": 1.8, "percent_on_the_guest": 46}, "lowest_empty_orbital": {"eV": 4.08, "percent_on_the_guest": 42}}, "+4": {"nearest_atoms_Å": {"O": [1.97, 1.99, 2.01, 2.05, 2.08, 2.1]}, "largest_move_of_a_host_atom_Å": 0.59, "the_cell's_moment_μB": 2, "moment_on_the_guest_μB": 1.25, "highest_filled_orbital": {"eV": 2.1, "percent_on_the_guest": 49}, "lowest_empty_orbital": {"eV": 3.87, "percent_on_the_guest": 47}}, "+3": {"nearest_atoms_Å": {"O": [2.07, 2.07, 2.07, 2.07, 2.07, 2.07]}, "largest_move_of_a_host_atom_Å": 0.25, "the_cell's_moment_μB": 3, "moment_on_the_guest_μB": 1.86, "highest_filled_orbital": {"eV": 2.06, "percent_on_the_guest": 59}, "lowest_empty_orbital": {"eV": 4.32, "percent_on_the_guest": 37}}, "+2": {"nearest_atoms_Å": {"O": [2.1, 2.1, 2.12, 2.12, 2.12, 2.12]}, "largest_move_of_a_host_atom_Å": 0.24, "the_cell's_moment_μB": 2, "moment_on_the_guest_μB": 1.28, "highest_filled_orbital": {"eV": 2.9, "percent_on_the_guest": 44}, "lowest_empty_orbital": {"eV": 4.25, "percent_on_the_guest": 38}}, "+1": {"nearest_atoms_Å": {"O": [2.15, 2.15, 2.15, 2.15, 2.15, 2.15], "Sc": [2.64, 2.64, 2.65, 2.65, 2.65, 2.65]}, "largest_move_of_a_host_atom_Å": 0.17, "the_cell's_moment_μB": 1, "moment_on_the_guest_μB": 0.68, "highest_filled_orbital": {"eV": 2.92, "percent_on_the_guest": 45}, "lowest_empty_orbital": {"eV": 5.24, "percent_on_the_guest": 41}}, "0": {"nearest_atoms_Å": {"O": [2.18, 2.18, 2.18, 2.18, 2.18, 2.18], "Sc": [2.6, 2.61, 2.61, 2.61, 2.61, 2.61]}, "largest_move_of_a_host_atom_Å": 0.13, "the_cell's_moment_μB": 0, "highest_filled_orbital": {"eV": 3.77, "percent_on_the_guest": 50}, "lowest_empty_orbital": {"eV": 5.97, "percent_on_the_guest": 0}}}}, "DD-RSH-CAM": {"moments_and_shares": "Hirshfeld's and Voronoi's, in our DFT code", "by_charge": {"+6": {"nearest_atoms_Å": {"O": [1.82, 1.89, 1.89, 1.94, 1.97, 1.98]}, "largest_move_of_a_host_atom_Å": 2.53, "the_cell's_moment_μB": 0, "highest_filled_orbital": {"eV": -0.2, "percent_on_the_guest": 0}, "lowest_empty_orbital": {"eV": 5.09, "percent_on_the_guest": 51}}, "+5": {"nearest_atoms_Å": {"O": [1.86, 1.86, 1.86, 2.12, 2.12, 2.12]}, "largest_move_of_a_host_atom_Å": 2.21, "the_cell's_moment_μB": 1, "moment_on_the_guest_μB": 0.63, "highest_filled_orbital": {"eV": 1.88, "percent_on_the_guest": 48}, "lowest_empty_orbital": {"eV": 5.45, "percent_on_the_guest": 43}}, "+3": {"nearest_atoms_Å": {"O": [2.07, 2.07, 2.07, 2.07, 2.07, 2.07]}, "largest_move_of_a_host_atom_Å": 0.25, "the_cell's_moment_μB": 3, "moment_on_the_guest_μB": 1.95, "highest_filled_orbital": {"eV": 2.14, "percent_on_the_guest": 60}, "lowest_empty_orbital": {"eV": 5.75, "percent_on_the_guest": 37}}, "+2": {"nearest_atoms_Å": {"O": [2.1, 2.1, 2.12, 2.12, 2.12, 2.12]}, "largest_move_of_a_host_atom_Å": 0.23, "the_cell's_moment_μB": 2, "moment_on_the_guest_μB": 1.34, "highest_filled_orbital": {"eV": 3.34, "percent_on_the_guest": 47}, "lowest_empty_orbital": {"eV": 5.69, "percent_on_the_guest": 39}}, "+1": {"nearest_atoms_Å": {"O": [2.15, 2.15, 2.15, 2.15, 2.15, 2.15], "Sc": [2.64, 2.64, 2.64, 2.64, 2.64, 2.65]}, "largest_move_of_a_host_atom_Å": 0.16, "the_cell's_moment_μB": 1, "moment_on_the_guest_μB": 0.69, "highest_filled_orbital": {"eV": 3.36, "percent_on_the_guest": 48}, "lowest_empty_orbital": {"eV": 6.64, "percent_on_the_guest": 41}}, "0": {"nearest_atoms_Å": {"O": [2.18, 2.18, 2.18, 2.18, 2.19, 2.19], "Sc": [2.6, 2.6, 2.6, 2.6, 2.61, 2.61]}, "largest_move_of_a_host_atom_Å": 0.12, "the_cell's_moment_μB": 0, "highest_filled_orbital": {"eV": 4.27, "percent_on_the_guest": 52}, "lowest_empty_orbital": {"eV": 7.51, "percent_on_the_guest": 0}}}}}, "structure": {"host": {"relaxed_in": "r²SCAN", "relaxed_by": "our DFT code", "cell": {"a": 9.834}, "sites": [["Sc", "8a", 0, 0, 0], ["Sc", "24d", 0.2859, 0, 0.25], ["O", "48e", 0.0955, 0.1415, 0.6312]], "starting_structure": "a measured one from the Crystallography Open Database"}, "defect_in_r²SCAN": {"supercell_vectors_Å": [[0.0, 0.0, -9.834], [0.0, 9.834, 0.0], [9.834, 0.0, 0.0]], "the_16_nearest_atoms_from_the_guest_by_charge_Å": {"+6": [["O", -1.15, -1.37, -0.42], ["O", -1.19, 1.14, -0.98], ["O", 1.32, -0.98, -0.98], ["O", 0.97, -0.74, 1.54], ["O", 1.31, 1.47, -0.32], ["O", -0.72, 1.06, 1.53], ["Sc", 1.38, 1.44, 1.92], ["Sc", 0.07, -2.44, -2.01], ["Sc", -2.46, -0.29, -2.0], ["Sc", 0.09, 2.62, -2.02], ["Sc", 2.62, 0.46, -1.99], ["Sc", 2.23, -2.41, 0.55], ["Sc", -2.06, 2.59, 0.53], ["O", -0.86, -0.98, -3.18], ["O", 1.06, 1.17, -3.2], ["Sc", -2.78, -2.4, 0.59]], "+5": [["O", 1.02, -1.16, -1.06], ["O", -1.05, 1.02, -1.16], ["O", -1.16, -1.05, 1.02], ["O", 1.42, -0.62, 1.48], ["O", -0.62, 1.48, 1.42], ["O", 1.48, 1.42, -0.62], ["Sc", 1.49, 1.5, 1.49], ["Sc", 0.22, -2.33, 2.36], ["Sc", 2.36, 0.22, -2.33], ["Sc", -2.33, 2.36, 0.22], ["Sc", 0.23, 2.73, -1.94], ["Sc", -1.94, 0.23, 2.73], ["Sc", 2.73, -1.94, 0.23], ["Sc", 0.15, -2.28, -2.65], ["Sc", -2.65, 0.15, -2.28], ["Sc", -2.29, -2.65, 0.15]], "+4": [["O", -1.99, 0.13, 0.09], ["O", 0.15, 0.02, -2.0], ["O", 0.14, -0.2, 2.01], ["O", 0.13, -2.05, 0.13], ["O", -0.21, 2.06, 0.12], ["O", 2.1, 0.04, -0.17], ["Sc", -1.48, -1.57, -1.51], ["Sc", 1.45, 1.78, -1.31], ["Sc", -1.36, 1.46, 1.83], ["Sc", 1.85, -1.42, 1.45], ["O", -2.51, -0.25, -2.62], ["O", -2.62, -2.57, -0.19], ["O", -0.18, -2.69, -2.53], ["O", 2.47, 2.77, 0.18], ["O", 0.16, 2.42, 2.82], ["O", 2.82, 0.1, 2.46]], "+3": [["O", -1.41, -1.0, -1.16], ["O", 1.41, 1.0, 1.16], ["O", 1.0, 1.16, -1.41], ["O", 1.16, -1.41, -1.0], ["O", -1.0, -1.16, 1.41], ["O", -1.16, 1.41, 1.0], ["Sc", 0.02, -0.34, -2.7], ["Sc", -0.02, 0.34, 2.7], ["Sc", 2.7, 0.02, -0.34], ["Sc", -0.34, -2.71, -0.02], ["Sc", 0.34, 2.71, 0.02], ["Sc", -2.71, -0.02, 0.34], ["O", 3.43, -1.06, 1.19], ["O", 1.06, -1.19, 3.43], ["O", -3.43, 1.06, -1.19], ["O", -1.06, 1.19, -3.43]], "+2, not settled": [["O", -1.44, -1.01, -1.17], ["O", 1.44, 1.01, 1.18], ["O", 1.05, 1.15, -1.45], ["O", -1.05, -1.15, 1.45], ["O", 1.18, -1.43, -1.05], ["O", -1.18, 1.42, 1.05], ["Sc", 0.34, 2.62, 0.01], ["Sc", -0.34, -2.62, -0.01], ["Sc", 2.68, 0.01, -0.36], ["Sc", -2.68, -0.01, 0.36], ["Sc", -0.03, 0.34, 2.69], ["Sc", 0.03, -0.34, -2.69], ["O", -1.19, 3.42, -1.06], ["O", 1.06, -1.19, 3.42], ["O", -1.06, 1.19, -3.42], ["O", 1.18, -3.42, 1.06]], "+1": [["O", -1.46, -1.07, -1.17], ["O", 1.17, -1.46, -1.07], ["O", -1.07, -1.17, 1.46], ["O", 1.07, 1.18, -1.46], ["O", 1.46, 1.07, 1.17], ["O", -1.17, 1.47, 1.07], ["Sc", -0.35, -2.62, -0.01], ["Sc", 0.02, -0.34, -2.62], ["Sc", -2.62, -0.01, 0.35], ["Sc", 2.62, 0.02, -0.35], ["Sc", -0.01, 0.35, 2.62], ["Sc", 0.35, 2.63, 0.02], ["O", 1.18, -3.41, 1.07], ["O", -3.41, 1.07, -1.18], ["O", -1.07, 1.19, -3.41], ["O", 3.42, -1.07, 1.19]], "0": [["O", 1.48, 1.12, 1.16], ["O", -1.12, -1.16, 1.48], ["O", -1.16, 1.48, 1.12], ["O", 1.16, -1.48, -1.12], ["O", 1.12, 1.16, -1.48], ["O", -1.48, -1.12, -1.16], ["Sc", 0.01, 0.33, 2.58], ["Sc", 2.59, -0.01, -0.34], ["Sc", -0.33, -2.59, 0.01], ["Sc", -2.59, 0.01, 0.33], ["Sc", 0.33, 2.59, -0.02], ["Sc", -0.02, -0.33, -2.59], ["O", 1.08, -1.19, 3.43], ["O", 3.43, -1.08, 1.19], ["O", 1.19, -3.43, 1.07], ["O", -1.19, 3.43, -1.08]]}}}, "notes": {"on all the methods": ["Charges from +6 to 0 were calculated, in a supercell of 80 atoms whose images lie 9.8 Å apart. There, at one mean-value k-point, away from Γ, VASP relaxed 114 defect structures with PBEsol, and then, with r²SCAN, the best at each charge that the defect held. A relaxation stops, often at its first step in the second functional, once it is predicted to gain under 4 meV more in the first or 8 meV in the second (16 after its first step), and that gain is counted. One that runs out of steps may have up to 50 meV left. The size correction (after Kumagai and Oba) uses a static permittivity of 15.6. Of the structures in PBEsol, 84 began from random places, at charges of +6, +5, +4, +3, +2, +1 and 0. Where PBEsol left other forms near the best there, the lowest few were relaxed in r²SCAN too. Last, three in PBEsol began from the best structure of a nearby charge. That stage found no clearly lower state that is counted. After all that, two more structures were supplied, since other runs of ours suggested a lower state or a further stable charge. At +6 there was one that we had reached by relaxations, at this charge or others, from a structure that a separate search of ours by DFT had found for the same defect in another supercell. At +5 there was one that we had reached by relaxations, at this charge or others, from a starting structure with the guest in a host atom's place and that atom beside it. Each was relaxed in r²SCAN in the first supercell and, if it was sound there, in the larger one, which decides. That lowered r²SCAN's own state by 0.52 eV at +6 and 0.39 eV at +5. Each form that we had reached so was also tried in PBEsol at any nearby charge where it seemed promising, and only the best were supplied.", "But for what was supplied, only its likeliest places and some random ones were calculated, so a lower one may have been missed.", "A guest that takes a host atom's site, and leaves that atom between the others, can count as this defect too, but the search often misses such forms. The values aren't compared with those of the two as separate defects, which may cost less.", "At a charge of +6 and +5 it has in effect taken one Sc's site in the first supercell, so the atom without a site is the host's.", "Only the nearest neighbours are listed, so longer bonds may be left out.", "Every value leaves out spin–orbit coupling, which in r²SCAN hardly changes the host's gap. It is strong in the 5d shell of W, so any level or spin that involves that shell is less sure.", "The host was relaxed with its symmetry kept. On a coarser k-mesh that both codes took, VASP's gap with the supercell's PAW files differs from our DFT code's in HSE06 by −0.010 eV (−0.2%), and in DD-RSH-CAM by +0.015 eV (+0.2%).", "DD-RSH-CAM's share of exact exchange comes from the electronic permittivity in r²SCAN, and wasn't made self-consistent. Fitted to the screening in the random-phase approximation on r²SCAN's bands, its inverse range is 1.45 Å⁻¹.", "The search can still miss a lower structure. In 91 settled defects of a random sample, twelve further random starting structures at each charge that they held lowered the least energy at some Fermi level by over 0.1 eV in 11, in r²SCAN's first supercell. The median of those falls was 0.4 eV (17% of the gap), and the largest 1.9 eV. Counting unstable charges too, 27 of 424 states fell by over 0.1 eV. This record's values include no such further random structures.", "To scale any error here, 0.1 eV is 1.8% of this crystal's gap in HSE06. The tests and other runs of ours that the methods' notes cite mostly used earlier builds of the programs."], "on r²SCAN": ["Aligned by the mean electrostatic potential, HSE06's valence-band top lies 0.68 eV below r²SCAN's, and its conduction-band bottom 0.57 eV above r²SCAN's, whose gap is 4.45 eV with the supercell's settings. Unless it is said below, a deep level stays put while those edges move, so its depth changes by that edge's shift.", "With r²SCAN, VASP also relaxed the states that are stable or nearly so in a larger supercell, of 160 atoms whose images lie 13.9 Å apart, and corrected them likewise. That changed their energies by +0.32 eV at +6, +0.23 eV at +5, −0.10 eV at +4, +0.01 eV at +3, −0.04 eV at +2, −0.03 eV at +1 and −0.05 eV at 0. The results include those changes, while the structures and the relaxation that follows a capture are the first cell's. Any other charge takes the change of the nearest one that was repeated. Counting from the valence-band top, the first cell alone gave (+6/+5) at 1.70 eV; (+5/+3) at 2.39 eV; (+3/+2) at 2.89 eV; (+2/+1) at 3.03 eV; (+1/0) at 4.19 eV. A still larger cell might move (+5/+4) and (+4/+3) by up to as much again, either way.", "At a charge of +4, with two unpaired electrons and 73% of the atoms' spin on one W, it has 6 O at 1.99 to 2.11 Å. At a charge of +3, with three unpaired electrons and 75% of the atoms' spin on one W, it has 6 O at 2.08 Å. At a charge of +5, with one unpaired electron and 67% of the atoms' spin on one W, it has 6 O at 1.87 to 2.14 Å, and one Sc atom has moved 2.2 Å away from it. At a charge of +2, with two unpaired electrons and 75% of the atoms' spin on one W, it has 6 O at 2.12 Å. At a charge of +6, it has 6 O at 1.84 to 2.00 Å, and one Sc atom has moved 2.5 Å away from it.", "Of that relaxation, 0.31 eV is the correction for the cell's size, mostly for the ions' polarisation beyond it. The motion and its forces are only those within the cell. By the forces that set off that motion, the phonons' mean energy is 69 meV, and so the Huang–Rhys factor is 9.2. That makes the band 0.49 eV wide at half its height in the cold, and 0.53 eV at 300 K. The two states' parabolas cross 1.9 eV up, which is the classical barrier to capture without light. Any error in HSE06's gap passes into these energies. Stiff modes rule the phonons' mean energy, so the Huang–Rhys factor is a lower bound. This isn't the light of a transition within W's own d or f shells, which wasn't calculated. In our tests of an earlier version of this method in GaN, emission peaks were 0.15 to 0.9 eV too low, or 4 to 26% of its gap.", "Where W has a partly filled d or f shell, its levels are less sure, since r²SCAN misplaces such a shell. The spin isn't settled, since in the first supercell, with no unpaired electrons the charge of +2 lies only about 0.12 eV higher than with two. No run was made at a negative charge, since the search stops where PBEsol shows no level of the defect's own for more electrons, so such a state isn't ruled out. At a charge of +6 the correction for the cell's size is 5.0 eV. It takes the charge as a point, and hasn't been tested here at so high a charge, so what rests on that state is less sure than usual.", "With the Fermi level less than 1.64 eV above the valence-band top its energy is below zero, so it would form until it had pushed the Fermi level back.", "The size correction reaches 5.0 eV in the first supercell, so the energy at a charge of +6, +5, +4 and +3 is less sure. The charges +4 and +2 are stable by 0.10 eV at most, which is within this method's error, so they may not all be stable. Its structure at a charge of +1 and 0 isn't described here, and may differ by bonds that are broken or made. HSE06 often makes so wide a gap too narrow, by a few tenths of an eV or, in the widest, by over 2 eV, so levels may lie further from one edge or both than is given, and one just inside the true gap may be missed. The edges' error also passes into the formation energies of charged states, and of those with a shallow or localised carrier.", "The chemical potentials rest on energies at 0 K in r²SCAN, by our DFT code, of the elements, the host and any competing phases, each relaxed within its symmetry and searched for lower magnetic states in small cells. Those phases were picked from lists of known and predicted crystals by earlier calculations and learned potentials' estimates, so one may have been missed. Unmeasured cells that seem to be only the host with a little of the guest weren't counted."], "on HSE06": ["Our DFT code then relaxed the perfect cell and ten of the defect's structures in HSE06, on the same lattice. The perfect cell's atoms moved by up to 0.01 Å, which gained 0.01 eV, and the defect's structures were given the same moves beforehand. The valence-band top and the gap of 5.71 eV are HSE06's by our DFT code for the crystal's own cell, whose atoms were relaxed likewise, but on a k-mesh and with its symmetry kept. That widened the gap by 0.02 eV.", "At each structure's end our DFT code searched for a lower electronic state, with the net spin free. The atoms were held in that search, so it can miss a state that is lower only once they have moved. For the states that count it found none more than 0.03 eV lower.", "Last, this hybrid relaxed the defect straight from each supplied structure. At +6 and +5 that gave the state that counts, whose gain on relaxing is from there.", "With r²SCAN, VASP also relaxed the states that are stable or nearly so in a larger supercell, of 160 atoms whose images lie 13.9 Å apart, and corrected them likewise. That changed their energies by +0.32 eV at +6, +0.23 eV at +5, −0.10 eV at +4, +0.01 eV at +3, −0.04 eV at +2, −0.03 eV at +1 and −0.05 eV at 0. HSE06 wasn't run in that cell, and its energies at those charges are given the same changes. A still larger cell might move a level by up to as much again, either way. Any other charge takes the change of the nearest one that was repeated.", "As the Fermi level rises through the gap, the defect's charge goes from +6 to +5, then +4, then +3, then +2, then +1, then 0. (+6/+5) lies 1.76 eV above the valence-band top and 3.95 eV below the conduction-band bottom. (+5/+4) lies 2.31 eV above the valence-band top and 3.41 eV below the conduction-band bottom. (+4/+3) lies 2.35 eV above the valence-band top and 3.36 eV below the conduction-band bottom. (+3/+2) lies 3.07 eV above the valence-band top and 2.65 eV below the conduction-band bottom. (+2/+1) lies 3.28 eV above the valence-band top and 2.43 eV below the conduction-band bottom. (+1/0) lies 4.39 eV above the valence-band top and 1.32 eV below the conduction-band bottom. No negative state was found to be stable in the gap.", "Counting from the valence-band top, the study from r²SCAN's energies, in HSE06's gap of 5.69 eV on r²SCAN's structure, has (+6/+5) at 1.60 eV; (+5/+4) at 2.24 eV; (+4/+3) at 2.32 eV; (+3/+2) at 2.84 eV; (+2/+1) at 3.03 eV; (+1/0) at 4.18 eV.", "At a charge of +4, with two unpaired electrons and 63% of the atoms' spin on one W, it has 6 O at 1.97 to 2.10 Å. At a charge of +5, with one unpaired electron and 59% of the atoms' spin on one W, it has 6 O at 1.86 to 2.13 Å, and one Sc atom has moved 2.2 Å away from it. At a charge of +3, with three unpaired electrons and 62% of the atoms' spin on one W, it has 6 O at 2.07 Å. At a charge of +6, it has 6 O at 1.83 to 1.98 Å, and one Sc atom has moved 2.5 Å away from it. At a charge of +2, with two unpaired electrons and 64% of the atoms' spin on one W, it has 6 O at 2.11 Å.", "The defect's own relaxation in HSE06 gained 0.05 eV at +6, 0.04 eV at +5, 0.04 eV at +4, 0.03 eV at +3, 0.02 eV at +2, 0.01 eV at +1 and 0.01 eV at 0.", "At a charge of +2 the defect can capture a hole from the valence-band top, which frees 3.07 eV. The atoms then move, by 1.2 amu^½ Å in mass-weighted distance, and give 0.84 eV to phonons, so the emission peaks at 2.23 eV. Of that relaxation, 0.36 eV is the correction for the cell's size, mostly for the ions' polarisation beyond it. The motion and its forces are only those within the cell. By the forces that set off that motion, the phonons' mean energy is 73 meV, and so the Huang–Rhys factor is 12. That makes the band 0.58 eV wide at half its height in the cold, and 0.62 eV at 300 K. The two states' parabolas cross 1.5 eV up, which is the classical barrier to capture without light. Any error in HSE06's gap passes into these energies. Stiff modes rule the phonons' mean energy, so the Huang–Rhys factor is a lower bound. This isn't the light of a transition within W's own d or f shells, which wasn't calculated. This hybrid's light, as it's calculated here, wasn't checked against measurement.", "Where W has a partly filled d or f shell, its levels are less sure, since its starting structures and spins come mostly from semilocal functionals, and a hybrid too can misplace such a shell. No run was made at a negative charge, since the search stops where PBEsol shows no level of the defect's own for more electrons, so such a state isn't ruled out. At a charge of +6 the correction for the cell's size is 3.8 eV. It takes the charge as a point, and hasn't been tested here at so high a charge, so what rests on that state is less sure than usual.", "The charges +4 and +2 are stable by 0.10 eV at most, which is within this method's error, so they may not all be stable. HSE06 often makes so wide a gap too narrow, by a few tenths of an eV or, in the widest, by over 2 eV, so levels may lie further from one edge or both than is given, and one just inside the true gap may be missed."], "on DD-RSH-CAM": ["Our DFT code then relaxed the perfect cell and ten of the defect's structures in DD-RSH-CAM, on the same lattice. The perfect cell's atoms moved by up to 0.01 Å, which gained 0.05 eV, and the defect's structures were given the same moves beforehand. The valence-band top and the gap of 7.28 eV are DD-RSH-CAM's by our DFT code for the crystal's own cell, whose atoms were relaxed likewise, but on a k-mesh and with its symmetry kept. That widened the gap by 0.05 eV. DD-RSH-CAM's share of exact exchange falls from 100% at short range to 24% at long range, which is the inverse of the crystal's electronic permittivity, and is half way between at 0.3 Å.", "At each structure's end our DFT code searched for a lower electronic state, with the net spin free. The atoms were held in that search, so it can miss a state that is lower only once they have moved. For the states that count it found none more than 0.03 eV lower.", "Last, this hybrid relaxed the defect straight from each supplied structure. At +6 and +5 that gave the state that counts, whose gain on relaxing is from there.", "With r²SCAN, VASP also relaxed the states that are stable or nearly so in a larger supercell, of 160 atoms whose images lie 13.9 Å apart, and corrected them likewise. That changed their energies by +0.32 eV at +6, +0.23 eV at +5, −0.10 eV at +4, +0.01 eV at +3, −0.04 eV at +2, −0.03 eV at +1 and −0.05 eV at 0. DD-RSH-CAM wasn't run in that cell, and its energies at those charges are given the same changes. A still larger cell might move a level by up to as much again, either way. Any other charge takes the change of the nearest one that was repeated.", "As the Fermi level rises through the gap, the defect's charge goes from +6 to +5, then +3, then +2, then +1, then 0. (+6/+5) lies 2.42 eV above the valence-band top and 4.85 eV below the conduction-band bottom. (+5/+3) lies 3.00 eV above the valence-band top and 4.28 eV below the conduction-band bottom. It takes more than one electron at once, but there the charge +4 lies 0.01 eV higher, so near that a negative U isn't shown. (+3/+2) lies 4.03 eV above the valence-band top and 3.25 eV below the conduction-band bottom. (+2/+1) lies 4.23 eV above the valence-band top and 3.04 eV below the conduction-band bottom. (+1/0) lies 5.36 eV above the valence-band top and 1.92 eV below the conduction-band bottom. No negative state was found to be stable in the gap.", "Counting from the valence-band top, the study from r²SCAN's energies, in HSE06's gap of 5.7 eV, has (+6/+5) at 1.60 eV; (+5/+4) at 2.24 eV; (+4/+3) at 2.32 eV; (+3/+2) at 2.84 eV; (+2/+1) at 3.03 eV; (+1/0) at 4.18 eV.", "At a charge of +5, with one unpaired electron and 63% of the atoms' spin on one W, it has 6 O at 1.86 to 2.12 Å, and one Sc atom has moved 2.2 Å away from it. At a charge of +3, with three unpaired electrons and 65% of the atoms' spin on one W, it has 6 O at 2.07 Å. At a charge of +6, it has 6 O at 1.82 to 1.98 Å, and one Sc atom has moved 2.5 Å away from it. At a charge of +2, with two unpaired electrons and 67% of the atoms' spin on one W, it has 6 O at 2.11 Å. At a charge of +1, with one unpaired electron and 70% of the atoms' spin on one W, it has 6 O at 2.15 Å.", "The defect's own relaxation in DD-RSH-CAM gained 0.13 eV at +6, 0.10 eV at +5, 0.10 eV at +4, 0.04 eV at +3, 0.02 eV at +2, 0.02 eV at +1 and 0.02 eV at 0.", "At a charge of +2 the defect can capture a hole from the valence-band top, which frees 4.03 eV. The atoms then move, by 1.2 amu^½ Å in mass-weighted distance, and give 0.93 eV to phonons, so the emission peaks at 3.10 eV. Of that relaxation, 0.37 eV is the correction for the cell's size, mostly for the ions' polarisation beyond it. The motion and its forces are only those within the cell. By the forces that set off that motion, the phonons' mean energy is 75 meV, and so the Huang–Rhys factor is 12. That makes the band 0.62 eV wide at half its height in the cold, and 0.66 eV at 300 K. The two states' parabolas cross 2.6 eV up, which is the classical barrier to capture without light. Any error in DD-RSH-CAM's gap passes into these energies. Stiff modes rule the phonons' mean energy, so the Huang–Rhys factor is a lower bound. This isn't the light of a transition within W's own d or f shells, which wasn't calculated. This hybrid's light, as it's calculated here, wasn't checked against measurement.", "Where W has a partly filled d or f shell, its levels are less sure, since its starting structures and spins come mostly from semilocal functionals, and a hybrid too can misplace such a shell. No run was made at a negative charge, since the search stops where PBEsol shows no level of the defect's own for more electrons, so such a state isn't ruled out. At a charge of +6 the correction for the cell's size is 3.9 eV. It takes the charge as a point, and hasn't been tested here at so high a charge, so what rests on that state is less sure than usual.", "The charge +2 is stable by only 0.10 eV, which is within this method's error, so it may not be stable at all. In our tests on oxides of Zn, Cd or main-group metals, DD-RSH-CAM's gap was usually wider than the measured one, in nine of them by 0.7 eV on average. So this gap may be too wide, and levels may lie nearer one edge or both than is given."]}, "run_times": ["HSE06 single point, with a search for lower states, in our DFT code (80 atoms): 18 s on one H200.", "HSE06 relaxation, with a search for lower states, in our DFT code (80 atoms): 15 s on one H200.", "HSE06 band edges of the host in our DFT code (40 atoms): 44 s on 16 vCPUs (AMD EPYC).", "HSE06 relaxation of the host's own cell in our DFT code (40 atoms): 368 s on 8 vCPUs (Intel Xeon).", "HSE06 band edges of the host in our DFT code (40 atoms): 79 s on 8 vCPUs (AMD EPYC).", "HSE06 relaxation, with a search for lower states, in our DFT code, 8 runs (81 atoms): 653 to 8,874 s each on 8 vCPUs (AMD EPYC, Intel Xeon).", "DD-RSH-CAM single point, with a search for lower states, in our DFT code, 2 runs (80 to 81 atoms): 509 to 1,882 s each on 8 vCPUs (AMD EPYC, Intel Xeon).", "DD-RSH-CAM relaxation, with a search for lower states, in our DFT code, 9 runs (80 to 81 atoms): 453 to 9,189 s each on 8 vCPUs (AMD EPYC, Intel Xeon).", "DD-RSH-CAM band edges of the host in our DFT code, 2 runs (40 atoms): 67 to 193 s each on 16 vCPUs (AMD EPYC, Intel Xeon).", "DD-RSH-CAM relaxation of the host's own cell in our DFT code (40 atoms): 847 s on 8 vCPUs (Intel Xeon).", "HSE06 relaxation, with a search for lower states, in our DFT code, 2 runs (81 atoms): 19 to 32 s each on one H100.", "HSE06 single point, with a search for lower states, in our DFT code (81 atoms): 1,309 s on 8 vCPUs (Intel Xeon).", "DD-RSH-CAM relaxation, with a search for lower states, in our DFT code, 2 runs (81 atoms): 47 to 53 s each on one H100.", "HSE06 single point of a reference in our DFT code (1 atoms): 19 s on 8 vCPUs (AMD EPYC).", "r²SCAN single point, with a search for lower states, in our DFT code, 8 runs (80 to 81 atoms): 55 to 177 s each on 8 vCPUs (AMD EPYC, AMD EPYC 9755).", "r²SCAN single point of a reference in our DFT code (1 atoms): 4 s on 8 vCPUs (AMD EPYC).", "G₀W₀ of the host in our DFT code (40 atoms): 17 s on 16 vCPUs (AMD EPYC).", "G₀W₀ of a doped supercell in our DFT code, 2 runs (81 atoms): 110 to 132 s each on 16 vCPUs (AMD EPYC 9755, Intel Xeon)."]}